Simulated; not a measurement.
{"formula": "ZrTe5", "space_group": "Cmcm", "property": "lattice thermal conductivity", "of": {"temperature_K": 600}, "method": {"name": "the phonons' Boltzmann equation with three-phonon, four-phonon and isotope scattering but none by electrons, and wave-like tunnelling between branches, on forces from r²SCAN+rVV10", "program": "The DFT code, phono3py 4.13 and FourPhonon 1.3, with our own scripts for the force constants", "known_error": "In our test of r²SCAN+rVV10 near 300 K on 14 crystals of layers or chains, and none of molecules, it was typically a factor of 1.4 from the measured value, and mostly too high. None of those was a metal or a magnet, or held hydrogen."}, "notes": ["The conductivity is a mean over directions, for the perfect lattice as it is at 0 K, whether or not that survives to this temperature.", "The force constants were fitted to the forces in 118 randomly displaced supercells, without the long-range forces of Born charges, which need a gap.", "Across weak bonds the value is the least sure: in three layered crystals, other random supercells moved it by 11 to 24%, and the ratio of the best direction to the worst by up to 37%.", "The strongest bonds set the cubic forces' share, which says little of a loosely held atom.", "The carriers' medians are weighted by the heat that each mode carries, and that of the free path needn't be the product of the other two. These medians follow whichever modes still carry the heat, so more scattering can raise them.", "The carriers' speed along a direction is only its part that way, and the figures that name no direction are of the mean.", "Branches are counted from the lowest at each wavevector.", "The phonons' mesh has 750 wavevectors, and a listed mode's share of the heat is that of all its equivalent wavevectors together. The modes nearest Γ also stand for the longer waves that the mesh misses, so their shares, and those of the lowest frequencies, depend on the mesh. The four-phonon rates are sampled at random, so the lifetime and share of a mode that is scattered mostly that way can be far off.", "Tunnelling between branches is in the conductivity, and is left out of the shares of the heat and of the medians.", "The grains' walls are taken to scatter every phonon. The values by axis within one grain have the bulk crystal's tunnelling.", "An element's sites are numbered in the order in which the structure lists them.", "The heat capacity and the diffusivity too are the vibrations' alone.", "The supercells' electrons are smeared by 0.2 eV, which weakens any anomaly that comes from the Fermi surface.", "Wavevectors q are in the reciprocal axes of the conventional cell. After ≡ comes the shortest equivalent one.", "The values leave out spin–orbit coupling."], "caution": "Some of these results are doubtful; see the notes after them.", "structure": {"cell": {"a": 4.022, "b": 14.792, "c": 13.675}, "sites": [["Zr", "4c", 0, 0.1821, 0.25], ["Te", "4c", 0, 0.8324, 0.25], ["Te", "8f", 0, 0.2888, 0.0656], ["Te", "8f", 0, 0.4319, 0.6493]], "relaxed_in": "r²SCAN+rVV10", "starting_structure": "a calculated one from the Materials Project"}, "values": {"conductivity_W_per_m_K": 1.0, "conductivity_by_axis_W_per_m_K": {"a": 1.8, "b": 0.34, "c": 0.91}, "isotopically_pure_conductivity_W_per_m_K": 1.0, "conductivity_in_100_nm_grains_W_per_m_K": 0.87, "conductivity_by_axis_within_one_100_nm_grain_W_per_m_K": {"a": 1.6, "b": 0.24, "c": 0.81}, "frequency_below_which_heat_is_carried_in_100_nm_grains_cm-1": {"50%": 39, "90%": 103}, "percent_of_heat_by_the_lowest_three_branches_in_100_nm_grains": 42, "lattice_thermal_diffusivity_mm2_per_s": 0.83, "isochoric_heat_capacity_MJ_per_m3_K": 1.21, "heat_carriers": {"median_free_path_nm": 8.7, "median_speed_km_per_s": 1.6, "median_lifetime_ps": 5.5, "percent_of_heat_capacity_that_carries_half_the_heat": 3.2}, "heat_carriers_along_the_best_direction": {"median_speed_km_per_s": 1.3, "median_lifetime_ps": 4.0, "percent_of_heat_capacity_that_carries_half_the_heat": 3.2}, "heat_carriers_along_the_worst_direction": {"median_speed_km_per_s": 1.4, "median_lifetime_ps": 29, "percent_of_heat_capacity_that_carries_half_the_heat": 0.08}, "frequency_below_which_heat_is_carried_cm-1": {"50%": 35, "90%": 96}, "percent_of_heat_by_frequency_cm-1": {"0 to 20": 27, "20 to 40": 31, "40 to 60": 18, "60 to 80": 12, "80 to 100": 4, "100 to 120": 4, "120 to 140": 3, "over 140": 3}, "percent_of_heat_by_branch": {"1": 19, "2": 16, "3": 13, "4": 11, "5": 7, "6": 2, "7 to 36": 33}, "modes_that_carry_the_most_heat": [{"branch": 3, "at": "q = (1/15, 1/5, 0)", "equivalent_wavevectors": 4, "frequency_cm-1": 20, "speed_km_per_s": 3.3, "lifetime_ps": 15, "percent_of_heat": 1.6}, {"branch": 1, "at": "q = (1/15, 1/5, 1/5)", "equivalent_wavevectors": 8, "frequency_cm-1": 11, "speed_km_per_s": 1.7, "lifetime_ps": 30, "percent_of_heat": 1.5}, {"branch": 2, "at": "q = (1/15, 1/5, 0)", "equivalent_wavevectors": 4, "frequency_cm-1": 11, "speed_km_per_s": 1.8, "lifetime_ps": 44, "percent_of_heat": 1.4}, {"branch": 4, "at": "q = (1/15, 1/5, 1/5)", "equivalent_wavevectors": 8, "frequency_cm-1": 26, "speed_km_per_s": 2.9, "lifetime_ps": 8.5, "percent_of_heat": 1.3}, {"branch": 3, "at": "q = (1/15, 0, 0)", "equivalent_wavevectors": 2, "frequency_cm-1": 20, "speed_km_per_s": 3.4, "lifetime_ps": 17, "percent_of_heat": 1.3}, {"branch": 1, "at": "q = (0, 1/5, 1/5)", "equivalent_wavevectors": 4, "frequency_cm-1": 10, "speed_km_per_s": 2.0, "lifetime_ps": 34, "percent_of_heat": 1.2}, {"branch": 3, "at": "q = (0, 1/5, 0)", "equivalent_wavevectors": 2, "frequency_cm-1": 10, "speed_km_per_s": 2.2, "lifetime_ps": 47, "percent_of_heat": 1.1}, {"branch": 2, "at": "q = (0, 1/5, 1/5)", "equivalent_wavevectors": 4, "frequency_cm-1": 11, "speed_km_per_s": 1.8, "lifetime_ps": 29, "percent_of_heat": 0.9}], "heat_capacity_weighted_anharmonic_linewidth_percent_of_frequency": 4.8, "cubic_forces_at_classical_thermal_displacements_percent_of_harmonic": 27, "four_phonon_percent_of_heat_carrying_phonons_scattering": 20, "tunnelling_percent_of_conductivity": 9}, "ground_state": {"method": "r²SCAN+rVV10", "program": "dft", "energy_above_hull_meV_per_atom": 0, "magnetic_order": "none"}, "notes_on_the_results": {"notes": ["In r²SCAN+rVV10 the crystal has no gap, or one of under 0.1 eV. Heat that electrons carry, which is most of a good metal's, is left out, and so is their scattering of phonons. In our test, InAs, InSb and black phosphorus, whose calculated gaps are under 0.1 eV, came within 13% of their measured conductivities. Cu, TiC and θ-TaN came within 15% of the lattice's part in published calculations that have that scattering, but W was 4 times as high. Al was about 2 to 3.5 times as high as published even without it. TiN, HfN, TaC and NbC, which were checked for their high values, were 4 to 9 times as high as published lattice parts.", "The conductivity would be 27% higher without four-phonon scattering, and 2% lower in the relaxation-time approximation.", "Our own correction for the longest sound waves, which phono3py's mesh samples poorly, gives 6% of the conductivity.", "Tunnelling isn't calculated again for the mean values without four-phonon scattering, with one isotope of each element and in grains, but is held at 0.09 W/(m K).", "By the fitted force constants, the lowest optical mode at Γ is 21 cm⁻¹, with 100% of its kinetic energy on Te (48% on Te2 and 36% on Te3); and the lowest mode of the waves that double the cell, at the zone-boundary point q = (1, 0, 0) ≡ (0, 1, 0), is 6 cm⁻¹, moving the atoms mostly along c, with 86% of its kinetic energy on Te (45% on Te3 and 32% on Te2) and 14% on Zr. Under 40 cm⁻¹ the fit can be off by tens of cm⁻¹, and can hide a weak instability.", "At 600 K its phonons are strongly damped. Heat then also shifts their frequencies, which is left out, and can change the value by a third or more.", "In its harmonic spectrum, by frozen waves, a mode at Γ or on the zone's boundary is too soft, beside the calculation's noise, to be sure of its frequency or that it's real.", "The remaining notes are on the crystal's structure and ground state.", "The ground state's bands, in r²SCAN+rVV10, touch or overlap only slightly, and that functional can close a real gap."]}, "run_times": {"this_property": ["Drawing of randomly displaced supercells: 1 s on 4 vCPUs (AMD EPYC).", "r²SCAN+rVV10 single point, 122 runs: from 19 s (36 atoms, 16 k-points) to 1.9 min (60 atoms, 30 k-points) on 16 vCPUs (AMD EPYC), summing to 85 min.", "phono3py and FourPhonon, phonon Boltzmann transport with three-phonon scattering and randomly sampled four-phonon processes, after a fit of force constants to given forces (12 atoms, 750 three-phonon q-points): 4.8 min on 16 vCPUs (AMD EPYC).", "Together these used 24 vCPU-hours."]}}